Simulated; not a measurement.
{"formula": "HfCoPt2", "space_group": "I4/mmm", "property": "Bader charges", "method": {"name": "r²SCAN, with Bader's analysis of the density", "program": "our DFT code", "known_error": "In our tests on over 100 crystals, our DFT code's and VASP's mean charges of an element differed by 0.01 e in the median, and by about 0.3 e at most, in perchlorates, where our DFT code's match a calculation with all the electrons."}, "notes": ["A Bader charge is not an oxidation state: in a salt it's usually smaller, and in an alloy it also counts how the atoms share the space.", "Our own script averages the atoms' charges, and gives any maximum of the density on a bond between two like atoms of a non-metal or metalloid to those atoms.", "Electrons between the atoms, as in an electride, count as an atom's unless the density has a maximum there.", "The values leave out spin–orbit coupling.", "The remaining notes are on the crystal's structure and ground state.", "r²SCAN puts the magnetic metals Cr, Fe and Co too low in energy beside many of their compounds, so one that has been made can seem unstable, most of all where that element is among its competing phases.", "r²SCAN can give a metal moments that are too large, or that the real one lacks, and can choose the wrong order."], "caution": "The crystal's structure or ground state is in some doubt; see the notes after the results.", "values": {"mean_charges_e": {"Hf": 1.86, "Co": 0.18, "Pt": -1.02}, "mean_basin_volumes_Å3": {"Hf": 11.7, "Co": 11.8, "Pt": 18.9}}, "structure": {"cell": {"a": 3.939, "c": 7.909}, "sites": [["Hf", "2a", 0, 0, 0], ["Co", "2b", 0, 0, 0.5], ["Pt", "4d", 0, 0.5, 0.25]], "relaxed_in": "r²SCAN", "starting_structure": "a calculated one from the Alexandria database"}, "ground_state": {"method": "r²SCAN", "program": "our DFT code", "energy_above_hull_meV_per_atom": 43, "magnetic_order": "ferromagnetic"}, "notes_on_the_results": {"notes": ["The remaining notes are on the crystal's structure and ground state.", "Another structure of this formula, one from Alexandria in space group P4/mmm, lies 21 meV per atom below the crystal."]}, "run_times": {"this_property": ["Our DFT code, r²SCAN single point with Bader charges (4 atoms, 3,456 k-points, spin-polarised): 78 s on 4 vCPUs (Intel Xeon)."]}}